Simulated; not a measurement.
{"formula": "Ba2AlBiAs", "space_group": "P2_1/m", "property": "relaxed structure and formation energy", "method": {"name": "r²SCAN+rVV10", "program": "our DFT code"}, "notes": ["The values with spin–orbit coupling rest on a further run, with no atom moved. All the others leave it out. In our tests on six compounds, our DFT code and VASP differed by 0.01 eV per atom on average in the coupling's effect on the formation energy.", "The hull is built from a list of measured and predicted phases of these elements, in the same method. Most of those were relaxed by a learned potential and then loosely by DFT, which in a few left the potential's cell as it was.", "Without spin–orbit coupling, which lowers free atoms of Tl, Pb, Bi and Po, the cohesive energy is too high.", "The states at the Fermi level are averaged over about 0.1 eV.", "A label such as Ba1 counts that element's sites, in the structure's order.", "The formation energy is relative to bcc Ba, fcc Al, rhombohedral Bi and grey As.", "Our list of phases has no other structure of this formula, so none was compared."], "values": {"formation_energy_eV_per_atom": -0.96, "energy_above_hull_meV_per_atom": 108, "cohesive_energy_eV_per_atom": 3.72, "band_gap_eV": 0.0, "states_at_fermi_level_per_eV_per_atom": 0.39, "unenhanced_sommerfeld_coefficient_mJ_per_K2_per_mol_of_atoms": 0.91, "density_g_per_cm3": 5.37, "volume_Å3_per_atom": 36.22, "magnetic_order": "none", "formation_energy_with_spin_orbit_eV_per_atom": -0.948, "band_gap_with_spin_orbit_eV": 0.0, "states_at_fermi_level_with_spin_orbit_per_eV_per_atom": 0.4, "dimensions_of_bonding": 3, "is_polar": false, "nearest_neighbours_Å": {"Al–As": 2.36, "Al–Bi": 2.79, "Ba–As": 3.13}, "neighbours": {"Ba1": "2 As at 3.25 Å (93° apart), 3 Al (1 at 3.64 and 2 at 3.71 Å) and 3 Bi (2 at 3.82 and 1 at 3.90 Å) [1 more Bi at 4.11 Å]", "Ba2": "3 As (1 at 3.13 and 2 at 3.27 Å), 3 Al (1 at 3.73 and 2 at 3.77 Å) and 3 Bi (2 at 3.89 and 1 at 3.99 Å)", "Al": "1 As at 2.36 Å and 2 Bi at 2.79 Å", "Bi": "2 Al at 2.79 Å (115° apart) and 7 Ba at 3.82 to 4.11 Å", "As": "1 Al at 2.36 Å and 5 Ba (1 at 3.13, 2 at 3.25 and 2 at 3.27 Å) [AsAlBa₅ octahedron, angles 81 to 104°]"}, "lowest_mixture_of_other_formulas": [{"formula": "Ba5Bi4", "space_group": "Cmce", "share_of_atoms": 0.45, "formation_energy_eV_per_atom": -1.187, "structure_is_by_analogy": true}, {"formula": "Ba3Al2As4", "space_group": "Pnma", "share_of_atoms": 0.45, "formation_energy_eV_per_atom": -1.187, "structure_is_from": "the Materials Project"}, {"formula": "Al", "share_of_atoms": 0.1}], "energy_above_that_mixture_meV_per_atom": 108}, "structure": {"cell": {"a": 7.767, "b": 4.693, "c": 10.407, "beta": 107.27}, "sites": [["Ba", "2e", 0.2114, 0.25, 0.3976], ["Ba", "2e", 0.2458, 0.25, 0.9803], ["Al", "2e", 0.5169, 0.25, 0.739], ["Bi", "2e", 0.6857, 0.25, 0.2988], ["As", "2e", 0.8339, 0.25, 0.8256]], "relaxed_in": "r²SCAN+rVV10", "before_relaxation": {"source": "a calculated one from the Alexandria database", "space_group": "P2_1/m", "cell": {"a": 7.886, "b": 4.795, "c": 10.474, "beta": 107.31}, "sites": [["Ba", "2e", 0.2151, 0.25, 0.3969], ["Ba", "2e", 0.2446, 0.25, 0.9809], ["Al", "2e", 0.5162, 0.25, 0.7431], ["Bi", "2e", 0.6819, 0.25, 0.2992], ["As", "2e", 0.8332, 0.25, 0.8246]]}}, "notes_on_the_results": {"notes": ["DFT reaches this structure both by itself and after a learned potential has taken the relaxation's first steps. No distortion of lower symmetry was looked for, except any that an order of spins or orbitals brings, so the crystal may be unstable against one.", "Through its 2 As, Ba1 shares an edge with 1 Ba, and corners with 6 Ba (Ba–As–Ba 93 to 164°). Through its 3 As, Ba2 shares edges with 3 Ba, and corners with 6 Ba (Ba–As–Ba 92 to 164°). That count leaves out Al and Bi.", "No moments survive from a start with parallel spins. The first, coarse run had moments, which died in the relaxation."], "on_the_method": {"known_error": "On compounds with a large volume per atom in our tests, it missed measured formation enthalpies by 0.06 eV per atom and volumes by 1.7% on average. Its competing phases and elements may have used any of our builds. Put on one zero, their energies agreed within 0.13 meV per atom in nine of ten, but about one magnetic run in fifty ended in another state."}}, "run_times": {"relaxation_and_ground_state": ["The learned potential PET-MAD, first guess at the structure, which DFT may not use (10 atoms): 15 s on 4 vCPUs (Intel Xeon).", "Our DFT code, r²SCAN+rVV10 single point, 3 runs (10 atoms): from 13 s (24 k-points, spin-polarised) to 16 s (96 k-points, light settings) on 4 vCPUs (AMD EPYC), summing to 45 s.", "Our DFT code, r²SCAN+rVV10 single point (10 atoms, 96 k-points, spin-polarised, light settings): 38 s on 16 vCPUs (Intel Xeon).", "Our DFT code, r²SCAN+rVV10 relaxation, 4 runs (10 atoms): from 14 s (48 k-points, spin-polarised, 5 steps) to 1.8 min (96 k-points, spin-polarised, 9 steps) on 16 vCPUs, summing to 3.5 min.", "Our DFT code, r²SCAN+rVV10 single point with band energies (10 atoms, 120 k-points, bands at 198 k-points): 14 s on 16 vCPUs (AMD EPYC).", "Our DFT code, r²SCAN+rVV10 single point with density of states (10 atoms, 48 k-points, 384-point k-mesh for the density of states): 12 s on 16 vCPUs (AMD EPYC).", "Our DFT code, r²SCAN+rVV10+SOC single point with density of states (10 atoms, 48 k-points, 384-point k-mesh for the density of states): 52 s on 16 vCPUs (Intel Xeon).", "Together these used 91 vCPU-minutes."]}}